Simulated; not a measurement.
{"formula": "Rb2ZnBr4", "space_group": "P2_1/c", "property": "lattice thermal conductivity", "of": {"temperature_K": 300}, "method": {"name": "the phonons' Boltzmann equation by relaxation times, with three-phonon and isotope scattering, and wave-like tunnelling between branches, on forces from r²SCAN+rVV10", "program": "The DFT code and phono3py 4.13, with our own scripts for the force constants", "known_error": "In our tests near 300 K, some in PBEsol, crystals that were too anharmonic for this method or had imaginary modes came out at 0.3 to 4 times the measured value."}, "notes": ["The crystal is taken as perfectly ordered, and any mixing of its elements on one kind of site, as in a solid solution, would usually lower the conductivity, and greatly if their masses differ widely.", "An element's sites are numbered in the order in which the structure lists them.", "Wavevectors q are in the reciprocal axes of the conventional cell.", "The remaining notes are on the crystal's structure and ground state.", "The gap of a halide in r²SCAN+rVV10 is typically 25 to 35% too narrow, by our tests."], "caution": "Some of these results are doubtful; see the notes after them.", "structure": {"cell": {"a": 7.487, "b": 9.576, "c": 15.439, "beta": 120.88}, "sites": [["Rb", "4e", 0.1035, 0.0104, 0.3253], ["Rb", "4e", 0.3409, 0.1186, 0.1065], ["Zn", "4e", 0.3272, 0.7246, 0.0777], ["Br", "4e", 0.1012, 0.6875, 0.6332], ["Br", "4e", 0.2169, 0.6691, 0.4165], ["Br", "4e", 0.344, 0.0241, 0.5813], ["Br", "4e", 0.3304, 0.1897, 0.8041]], "relaxed_in": "r²SCAN+rVV10", "starting_structure": "a calculated one from the Materials Project"}, "values": {"conductivity_W_per_m_K": null}, "ground_state": {"method": "r²SCAN+rVV10", "program": "dft", "energy_above_hull_meV_per_atom": 0, "magnetic_order": "none"}, "notes_on_the_results": {"notes": ["The conductivity isn't settled, since the fitted force constants give imaginary phonons, among them one of 7i cm⁻¹ at q = (1/2, 1/2, 0) (in the Brillouin zone of P2_1/c), with 61% of its kinetic energy on Br (23% on Br2 and 19% on Br1) and 37% on Rb (27% on Rb2), which may be the fit's error or a real instability.", "With the imaginary modes simply left out, phono3py gives 0.24 W/(m K) at 300 K, as a mean over directions, with principal values from 0.23 to 0.26. That is by relaxation times and tunnelling, and without four-phonon scattering. It may be far off, and counts as no value. In our test in DFT, five real crystals with modes of up to 110i cm⁻¹ came out at 0.3 to 1.9 times their measured conductivities.", "Its harmonic spectrum, by frozen waves, leaves it unsettled whether any mode is imaginary. The lowest came out at 7i cm⁻¹ at q = (1/2, 1/2, 0)."]}, "run_times": {"this_property": ["Drawing of randomly displaced supercells: 3 s on 4 vCPUs (AMD EPYC).", "r²SCAN+rVV10 single point, 74 runs: from 9 s (84 atoms, 1 k-point) to 37 s (140 atoms, 2 k-points) on 16 vCPUs (AMD EPYC), summing to 25 min.", "r²SCAN DFPT permittivity and Born charges with their ground state (28 atoms, 12 k-points, further k-points of its own for the field's response): 35 s on 16 vCPUs (AMD EPYC).", "phono3py, harmonic phonons, after a fit of force constants to given forces (28 atoms, 189 q-points): 5.8 min on 16 vCPUs (AMD EPYC).", "phono3py, phonon Boltzmann transport by relaxation times with three-phonon scattering, after a fit of force constants to given forces (28 atoms, 189 q-points): 8.7 min on 16 vCPUs (AMD EPYC).", "Together these used 11 vCPU-hours."]}}